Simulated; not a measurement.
{"formula": "Pb2VO2F5", "space_group": "P-1", "property": "Seebeck coefficient against doping and temperature", "of": {"carriers": "electrons"}, "method": {"name": "Boltzmann equation at a constant relaxation time, on HSE06's bands with spin–orbit coupling, as our own script fitted them to its levels and r²SCAN's", "program": "The DFT code and BoltzTraP2 26.3.1", "known_error": "In our only tests with gaps over 1 eV in r²SCAN, on three oxides and TiCoSb, whose gaps reach 2.2 eV, it fell short of all 14 measured coefficients, typically by a third."}, "notes": ["BoltzTraP2 interpolated the bands from 153 k-points that symmetry leaves distinct, and misses further points near the edges by about 1 meV.", "Each mass is that of one parabolic band with as many electrons and the same conductivity or Seebeck coefficient.", "The values without an axis are for grains of all orientations side by side. In so low a symmetry the axes are the conductivity's principal ones, which are found anew at each doping and temperature.", "While one sign of carrier conducts, the coefficient depends on how the relaxation time changes with energy, and not on its length. The second set of values has scattering in proportion to the density of states, which in doped crystals missed measurements by more, nearly always falling short, and sometimes had the wrong sign.", "The highest power factor is sought among the dopings of 10¹⁷ to 10²¹ per cm³ that give the coefficient the carriers' own sign, and leave the Fermi level within 0.5 eV of the gap.", "Doping only moves the Fermi level in the static crystal's bands, which is crude at 10²¹ per cm³. Phonon drag and polarons are left out, and whether the crystal can be so doped or so heated isn't calculated.", "The remaining notes are on the crystal's structure and ground state.", "In our tests on thirteen oxides of pentavalent V, the gap in r²SCAN was from 13% narrower than the measured one to 30% wider, and more often wider."], "values": {"net_doping_per_cm3": [1e+18, 1e+19, 1e+20, 1e+21], "seebeck_coefficient_microvolt_per_K": {"300 K": [-682, -484, -287, -102], "600 K": [-745, -547, -348, -151], "900 K": [-780, -582, -383, -185]}, "seebeck_coefficient_with_scattering_by_density_of_states_microvolt_per_K": {"300 K": [-632, -433, -238, -56], "600 K": [-705, -506, -308, -113], "900 K": [-747, -548, -350, -152]}, "seebeck_coefficient_by_axis_microvolt_per_K": {"best conducting": {"300 K": [-681, -483, -286, -101], "600 K": [-742, -543, -345, -147], "900 K": [-774, -575, -377, -177]}, "second": {"300 K": [-672, -473, -277, -96], "600 K": [-740, -542, -344, -149], "900 K": [-778, -580, -382, -185]}, "third": {"300 K": [-716, -517, -319, -123], "600 K": [-771, -572, -374, -175], "900 K": [-807, -609, -410, -212]}}, "conductivity_over_relaxation_time_1e18_per_ohm_m_s": {"300 K": [0.0069, 0.069, 0.68, 5.5], "600 K": [0.0043, 0.043, 0.42, 3.5], "900 K": [0.0028, 0.028, 0.28, 2.4]}, "conductivity_over_relaxation_time_by_axis_1e18_per_ohm_m_s": {"best conducting": {"300 K": [0.013, 0.13, 1.2, 10], "600 K": [0.0078, 0.077, 0.76, 6.3], "900 K": [0.005, 0.05, 0.49, 4.2]}, "second": {"300 K": [0.0058, 0.058, 0.56, 4.2], "600 K": [0.0034, 0.034, 0.33, 2.7], "900 K": [0.0022, 0.022, 0.21, 1.9]}, "third": {"300 K": [0.0022, 0.022, 0.23, 2.2], "600 K": [0.0018, 0.018, 0.17, 1.6], "900 K": [0.0013, 0.013, 0.13, 1.2]}}, "fermi_level_above_the_conduction_band_bottom_eV": {"300 K": [-0.15, -0.09, -0.03, 0.06], "600 K": [-0.36, -0.24, -0.12, 0.02], "900 K": [-0.59, -0.41, -0.23, -0.04]}, "conductivity_mass_in_electron_masses": {"300 K": [4.1, 4.1, 4.2, 5.1], "600 K": [6.6, 6.6, 6.7, 8.0], "900 K": [10, 10, 10, 12]}, "seebeck_mass_in_electron_masses": {"300 K": [4.3, 4.3, 4.3, 3.7], "600 K": [3.5, 3.5, 3.5, 3.1], "900 K": [3.1, 3.1, 3.0, 2.8]}, "highest_power_factor_over_relaxation_time_1e10_W_per_m_K2_s": {"300 K": 7.5, "600 K": 8.7, "900 K": 8.3}, "doping_at_that_power_factor_per_cm3": {"300 K": 4e+20, "600 K": 6e+20, "900 K": 9e+20}, "seebeck_coefficient_at_that_power_factor_microvolt_per_K": {"300 K": -173, "600 K": -194, "900 K": -198}, "gap_of_these_bands_eV": 3.83}, "structure": {"cell": {"a": 5.738, "b": 7.319, "c": 8.232, "alpha": 100.53, "beta": 109.45, "gamma": 109.98}, "sites": [["Pb", "2i", 0.0133, 0.241, 0.3899], ["Pb", "2i", 0.2976, 0.7892, 0.2382], ["V", "2i", 0.3907, 0.3091, 0.0929], ["O", "2i", 0.0855, 0.2336, 0.0904], ["O", "2i", 0.4697, 0.8236, 0.8021], ["F", "2i", 0.1405, 0.5981, 0.4105], ["F", "2i", 0.2678, 0.015, 0.4959], ["F", "2i", 0.2715, 0.149, 0.851], ["F", "2i", 0.2863, 0.5225, 0.9563], ["F", "2i", 0.452, 0.4489, 0.703]], "relaxed_in": "r²SCAN", "starting_structure": "a measured one from the Crystallography Open Database"}, "ground_state": {"method": "r²SCAN", "program": "dft", "energy_above_hull_meV_per_atom": 0, "magnetic_order": "none"}, "notes_on_the_results": {"notes": ["The bands are r²SCAN's, corrected by a fit to HSE06's own levels at 40 k-points. Near the edges the fit misses a point that is left out of it by about 4 meV, on average.", "The bands have a gap of 3.83 eV, against a gap of 2.77 eV in r²SCAN with spin–orbit coupling.", "Within 0.3 eV of their bottom, the conduction bands have minima at Γ (one valley) and at the zone-boundary point k = (0.5, 0, −0.5) (one valley, 0.17 eV higher). Here k is in the reciprocal axes of the conventional cell. Valleys with a barrier of under 15 meV between them count as one."]}, "run_times": {"this_property": ["r²SCAN+SOC single point with band energies, 4 runs (20 atoms, 36 k-points): from 27 s (bands at 10 k-points) to 76 s (bands at 85 k-points) on 16 vCPUs, summing to 3.1 min.", "Gaussian-process model of a hybrid's correction to the bands, 3 runs: 1 s each on 4 vCPUs (AMD EPYC), summing to 3 s.", "HSE06+SOC single point with band energies, 4 runs (20 atoms, 18 k-points, light settings): from 1.7 min (bands at 6 k-points) to 2.5 min (bands at 9 k-points) on 32 vCPUs (Intel Xeon), summing to 8.2 min.", "BoltzTraP2, band interpolation and Boltzmann transport (20 atoms, 11 bands, 153 irreducible k-points): 4 s on 4 vCPUs (AMD EPYC).", "BoltzTraP2, band interpolation and search for valleys (20 atoms, 11 bands, 153 irreducible k-points): 2 s on 4 vCPUs (AMD EPYC).", "Together these used 5.2 vCPU-hours."]}}